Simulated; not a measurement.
{"formula": "PrRh2Ge2", "space_group": "I4/mmm", "property": "Raman spectrum", "method": {"name": "harmonic modes at Γ, from force constants by perturbation theory in r²SCAN", "program": "Our DFT code, with our own scripts for the modes and their symmetries", "known_error": "In our tests on 8 metals, half of 23 measured Raman lines were met within 2.1%, but three were 13 to 15% off."}, "notes": ["Only a few kinds of bond are examined in naming a mode's motion, so it may also stretch others.", "The lines' areas aren't calculated.", "The k-points can move a metal's low modes far: in our tests a denser mesh raised one by half in one metal, and made a large imaginary one real in another.", "Our tests of these vibrations against measurement had no crystal with a partly filled 4f shell in the core.", "The remaining notes are on the crystal's structure and ground state.", "Pr is calculated as trivalent, with its 4f electrons held in the core, so their moment and levels are left out. Its PAW file is pslibrary's, regenerated with an added f projector that was set by agreement with VASP."], "caution": "Some of these results are doubtful; see the notes after them.", "values": {"lines_allowed_by_symmetry": 4, "strongest_line_cm-1": null, "strongest_line_percent_of_area": null, "strongest_line_efficiency_1e-9_per_cm_per_sr": null, "total_efficiency_1e-9_per_cm_per_sr": null, "lines": [{"frequency_cm-1": 136, "symmetry": "B1g", "kinetic_energy_and_motion": "Rh 100%"}, {"frequency_cm-1": 146, "symmetry": "Eg", "kinetic_energy_and_motion": "Ge 60%, Rh 40%"}, {"frequency_cm-1": 231, "symmetry": "A1g", "kinetic_energy_and_motion": "Ge 100%"}, {"frequency_cm-1": 251, "symmetry": "Eg", "kinetic_energy_and_motion": "Rh 60%, Ge 40%; stretches Rh–Ge"}], "optical_modes_by_where_symmetry_allows_them": {"Raman": "A1g + B1g + 2Eg", "infrared": "2A2u + 2Eu"}}, "structure": {"cell": {"a": 4.165, "c": 10.539}, "sites": [["Pr", "2a", 0, 0, 0], ["Rh", "4d", 0, 0.5, 0.25], ["Ge", "4e", 0, 0, 0.3739]], "relaxed_in": "r²SCAN", "starting_structure": "a measured one from the Crystallography Open Database"}, "ground_state": {"method": "r²SCAN", "program": "our DFT code", "energy_above_hull_meV_per_atom": 0, "magnetic_order_without_4f_moments": "none"}, "notes_on_the_results": {"notes": ["In r²SCAN the crystal has no gap, so any laser would be in resonance.", "A separate calculation of its harmonic spectrum, by frozen waves, found no imaginary mode at its own wavevectors.", "The remaining notes are on the crystal's structure and ground state.", "Learned potentials relaxed some other structures of this formula and put them higher, and DFT didn't calculate them, so one may still be lower."]}, "run_times": {"this_property": ["Our DFT code, r²SCAN DFPT Γ-point phonons with their ground state (5 atoms, 972 k-points): 2.8 min on 16 vCPUs (Intel Xeon)."]}}